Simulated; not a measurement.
{"formula": "TiMn2Rh3", "space_group": "P4/mmm", "property": "altermagnetism and spin splitting", "method": {"name": "r²SCAN", "program": "dft", "known_error": "Its classing of a given order agreed with a second analysis for all 137 antiferromagnets in our tests, so it is as sure as the calculated order and structure."}, "notes": ["These values belong to the calculated collinear order, which may well not be the real one, and another order would have others.", "The remaining notes are on the crystal's structure and ground state.", "r²SCAN can give a metal moments that are too large, or that the real one lacks, and can choose the wrong order.", "r²SCAN's large moments on Mn made several metals' volumes over 5% too large in our tests."], "values": {"is_altermagnet": false, "largest_spin_moment_within_a_sphere_μB": 3.95}, "structure": {"cell": {"a": 3.086, "c": 9.024}, "sites": [["Ti", "1a", 0, 0, 0], ["Mn", "2g", 0, 0, 0.3381], ["Rh", "1d", 0.5, 0.5, 0.5], ["Rh", "2h", 0.5, 0.5, 0.1603]], "relaxed_in": "r²SCAN", "starting_structure": "a calculated one from the Alexandria database"}, "ground_state": {"method": "r²SCAN", "program": "dft", "energy_above_hull_meV_per_atom": 26, "magnetic_order": "antiferromagnetic"}, "notes_on_the_results": {"notes": ["In the calculated order, spins are parallel out to 5.25 Å, and opposed in all of the Mn–Mn pairs at 6.10 Å and in none at 6.17 Å. The real crystal's pattern can be another.", "It isn't an altermagnet, since a translation takes one spin's atoms to the other's, which makes the two spins' bands the same at every k-point. None of the orders that were searched is one.", "The remaining notes are on the crystal's structure and ground state.", "The crystal lies 26 meV per atom above another structure of this formula, one built by analogy with a form of TiRh₃In₂, in space group Cmmm."]}}